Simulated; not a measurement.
{"formula": "Ba2NiCoN2", "space_group": "Pmmm", "property": "magnetocrystalline anisotropy and orbital moments", "method": {"name": "r²SCAN with spin–orbit coupling, in the projected form, by second variation, summed by tetrahedra", "program": "dft", "known_error": "On 20 ferromagnetic metals in our tests, given their measured structures and orders, it had the measured easy direction for 16 and the anisotropy constant within a factor of two for 10, but another order can reverse its sign. r²SCAN has no unique form for spins that can tilt. On 60 random magnets with small cells, in the DFT code but with smearing, older PAW data and coarser k-meshes, the spin–orbit part in its multicollinear form, which we trust less, differed from the projected form's by a median of 21%, and had the other sign for 6. In the projected form, second variation came within 10% of self-consistent runs for 56 of the 58 of those that had both."}, "notes": ["The anisotropy is for 0 K, and includes the dipolar energy. We haven't tested the orbital moments against measurements.", "The remaining notes are on the crystal's structure and ground state.", "r²SCAN can give a metal moments that are too large, or that the real one lacks, and can choose the wrong order."], "caution": "The crystal's structure or ground state is in some doubt; see the notes after the results.", "values": {"anisotropy_constant_MJ_per_m3": 0.23, "anisotropy_energy_meV_per_magnetic_atom": 0.16, "easy_axis": "c", "hard_axis": "a", "direction_is_clear_of_the_k_point_error": true, "orbital_moments_μB": {"spins along c": {"Ni": 0.004, "Co": 0.083}, "spins along b": {"Ni": 0.003, "Co": 0.074}}}, "structure": {"cell": {"a": 3.638, "b": 3.607, "c": 8.563}, "sites": [["Ba", "2q", 0, 0, 0.2506], ["Ni", "1f", 0.5, 0.5, 0], ["Co", "1h", 0.5, 0.5, 0.5], ["N", "1b", 0.5, 0, 0], ["N", "1g", 0, 0.5, 0.5]], "relaxed_in": "r²SCAN", "starting_structure": "a calculated one from the Open Quantum Materials Database"}, "ground_state": {"method": "r²SCAN", "program": "dft", "energy_above_hull_meV_per_atom": 85, "magnetic_order": "antiferromagnetic"}, "notes_on_the_results": {"notes": ["In the calculated order, spins are opposed in all of the Co–Co pairs at 3.61 Å and in all at 3.64 Å. The real crystal's pattern can be another.", "Spin–orbit coupling is added to the collinear state by second variation. In r²SCAN the spin moments within atomic spheres are Ni ±0.04, Co ±1.44 μB.", "The easiest direction is c. Spins along b cost 0.163 meV per magnetic atom more, and along a, the hardest, 0.511. The barrier between the first two is K = 0.233 MJ/m³, to within about 0.011 from the k-points and how they are summed.", "In meV per magnetic atom, the energy along b less that along c is made of +0.158 from spin–orbit coupling in second variation with smearing, +0.001 from removing the smearing and +0.004 from the dipolar fields between the atoms (without a sample's shape). Half the change in each element's spin–orbit energy is Ba +0.026, Ni −0.010, Co +0.138, N +0.000. That splits what two elements cause together equally between them, and would add up to the first part if second order were exact.", "Orbital moments are means over a site's atoms, projected on orthogonalised (Löwdin) atomic orbitals, in second variation, and positive where parallel to the atom's spin.", "The dipolar part is summed over the spin density of the run without spin–orbit coupling. It leaves out each atom's field on itself, taking an atom to be all the points that lie nearest to it. With touching spheres as the atoms, it would be +0.003 meV per magnetic atom, in place of +0.004.", "In its projected form, r²SCAN sees the spin density only along the direction that is being tested, so a tilt of the spins away from that direction has no exchange field.", "By the DFT code's own check, the state without spin–orbit coupling may be unstable. No lower one was sought, and it could have another anisotropy.", "The finest k-mesh has 1,728 points. The directions' energies are summed on it by tetrahedra, which have no smearing but converge more slowly with the k-mesh. The density, the spin and orbital moments and the elements' shares have a Gaussian smearing of 0.1 eV. The PAW data and the cutoff, of 561 eV, are the defaults of the DFT code.", "The remaining notes are on the crystal's structure and ground state.", "Without a U, r²SCAN may turn an insulating nitride with moments into a metal: in our tests HSE06 opened a gap of over 0.3 eV in 12 of 40 such metals."]}, "run_times": {"this_property": ["r²SCAN single point (12 atoms, 216 k-points, spin-polarised): 18 s on 4 vCPUs (Intel Xeon).", "NumPy and SciPy, dipolar sum over the spin density: 4 s on 4 vCPUs (Intel Xeon).", "r²SCAN single point with force-theorem magnetic anisotropy, continued from the converged state (12 atoms, 216 k-points, 1,728-point k-mesh for the non-self-consistent bands, spin-polarised): 5.3 min on 4 vCPUs (Intel Xeon).", "Together these used 23 vCPU-minutes."]}}